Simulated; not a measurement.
{"formula": "Ba2Ca2BiSbO", "space_group": "I4mm", "property": "Seebeck coefficient against doping and temperature", "of": {"carriers": "holes"}, "method": {"name": "Boltzmann equation at a constant relaxation time, on r²SCAN's bands with spin–orbit coupling and without rVV10", "program": "Our DFT code and BoltzTraP2 26.3.1", "known_error": "In our tests on 18 doped crystals with gaps under 1 eV in r²SCAN, it missed 76 measured coefficients by 24 μV/K in the median, and nine in ten by under 100."}, "notes": ["BoltzTraP2 interpolated the bands from 99 k-points that symmetry leaves distinct, and misses further points near the edges by about 1 meV.", "The undoped values hang on the gap, and the coefficient above all on the assumption that electrons and holes have the same relaxation time. At 300 K they hold only for a perfect crystal, since a real one's defects can outnumber so few carriers.", "Each mass is that of one parabolic band with as many holes and the same conductivity or Seebeck coefficient. Those are of the holes alone, and count the undoped crystal's own among them.", "While one sign of carrier conducts, the coefficient depends on how the relaxation time changes with energy, and not on its length. The second set of values has scattering in proportion to the density of states, which in doped crystals missed measurements by more, nearly always falling short, and sometimes had the wrong sign.", "The highest power factor is sought among the dopings of 10¹⁷ to 10²¹ per cm³ that give the coefficient the carriers' own sign, and leave the Fermi level within 0.5 eV of the gap.", "Doping only moves the Fermi level in the static crystal's bands, which is crude at 10²¹ per cm³. Phonon drag and polarons are left out, and whether the crystal can be so doped or so heated isn't calculated.", "The remaining notes are on the crystal's structure and ground state.", "The ground state's two gaps alone don't show whether spin–orbit coupling has inverted the bands.", "Without spin–orbit coupling, the gap in r²SCAN+rVV10 of a compound of Pb, Bi or Po can be far wider than the real one, as it is in PbTe and Bi₂Te₃.", "With spin–orbit coupling a gap in r²SCAN+rVV10 is usually too narrow, unless the bands are inverted, so it needn't be nearer the real one than the gap without."], "caution": "Some of these results are doubtful; see the notes after them.", "structure": {"cell": {"a": 4.908, "c": 17.73}, "sites": [["Ba", "2a", 0, 0, 0], ["Ba", "2a", 0, 0, 0.3293], ["Ca", "4b", 0, 0.5, 0.1623], ["Bi", "2a", 0, 0, 0.7914], ["Sb", "2a", 0, 0, 0.5368], ["O", "2a", 0, 0, 0.1616]], "relaxed_in": "r²SCAN+rVV10", "starting_structure": "a calculated one from the Open Quantum Materials Database"}, "values": {"net_doping_per_cm3": [1e+18, 1e+19, 1e+20, 1e+21], "seebeck_coefficient_microvolt_per_K": {"300 K": [347, 171, 48, null], "600 K": [125, 244, 93, null], "900 K": [16, 165, 131, null]}, "seebeck_coefficient_with_scattering_by_density_of_states_microvolt_per_K": {"300 K": [270, 102, 24, null], "600 K": [4, 168, 48, null], "900 K": [-50, 67, 71, null]}, "seebeck_coefficient_by_axis_microvolt_per_K": {"a": {"300 K": [348, 172, 48, null], "600 K": [133, 245, 93, null], "900 K": [23, 170, 130, null]}, "c": {"300 K": [307, 122, -36, null], "600 K": [-222, 132, 111, null], "900 K": [-217, -96, 245, null]}}, "conductivity_over_relaxation_time_1e18_per_ohm_m_s": {"300 K": [0.15, 1.4, 8.9, null], "600 K": [0.3, 1.1, 8.1, null], "900 K": [1.0, 1.3, 7.1, null]}, "conductivity_over_relaxation_time_by_axis_1e18_per_ohm_m_s": {"a": {"300 K": [0.22, 2.0, 13, null], "600 K": [0.44, 1.7, 12, null], "900 K": [1.5, 2.0, 11, null]}, "c": {"300 K": [0.0066, 0.052, 0.078, null], "600 K": [0.021, 0.03, 0.096, null], "900 K": [0.088, 0.061, 0.15, null]}}, "undoped_seebeck_coefficient_microvolt_per_K": {"300 K": -7, "600 K": -5, "900 K": -8}, "undoped_seebeck_coefficient_with_scattering_by_density_of_states_microvolt_per_K": {"300 K": -148, "600 K": -93, "900 K": -63}, "undoped_seebeck_coefficient_by_axis_microvolt_per_K": {"a": {"300 K": 4, "600 K": 4, "900 K": -1}, "c": {"300 K": -334, "600 K": -286, "900 K": -223}}, "undoped_conductivity_over_relaxation_time_1e18_per_ohm_m_s": {"300 K": 0.01, "600 K": 0.28, "900 K": 1.0}, "undoped_conductivity_over_relaxation_time_by_axis_1e18_per_ohm_m_s": {"a": {"300 K": 0.015, "600 K": 0.41, "900 K": 1.5}, "c": {"300 K": 0.00097, "600 K": 0.027, "900 K": 0.094}}, "undoped_carriers_of_each_sign_per_cm3": {"300 K": 3.2e+16, "600 K": 1.2e+18, "900 K": 5.4e+18}, "fermi_level_below_the_valence_band_top_eV": {"300 K": [-0.04, 0.03, 0.18, null], "600 K": [-0.11, -0.02, 0.16, null], "900 K": [-0.14, -0.08, 0.13, null]}, "conductivity_mass_in_electron_masses": {"300 K": [0.19, 0.21, 0.32, null], "600 K": [0.25, 0.26, 0.35, null], "900 K": [0.31, 0.32, 0.4, null]}, "seebeck_mass_in_electron_masses": {"300 K": [0.32, 0.35, 0.35, null], "600 K": [0.36, 0.36, 0.36, null], "900 K": [0.37, 0.37, 0.37, null]}, "highest_power_factor_over_relaxation_time_1e10_W_per_m_K2_s": {"300 K": 4.1, "600 K": 8.9, "900 K": 12}, "doping_at_that_power_factor_per_cm3": {"300 K": 2e+19, "600 K": 4e+19, "900 K": 7e+19}, "seebeck_coefficient_at_that_power_factor_microvolt_per_K": {"300 K": 138, "600 K": 160, "900 K": 150}, "gap_of_these_bands_eV": 0.24}, "ground_state": {"method": "r²SCAN+rVV10", "program": "our DFT code", "energy_above_hull_meV_per_atom": 1, "magnetic_order": "none"}, "repeats": [{"of": "Boltzmann transport at a constant relaxation time", "report": ["Where the record gives no value, any figure that this repeat has for it isn't a value either.", "It rests on VASP's bands in r²SCAN, with spin–orbit coupling. Only the bands were repeated. Any amount by which they were moved apart is set by the first code's gaps, and is unchecked. The interpolation, the sums and what is assumed of the scattering are the same for both codes.", "The bands then have a gap of 0.27 eV.", "At the same dopings, the Seebeck coefficients in μV/K are 350, 172, 49 and none at 300 K; 157, 249, 93 and none at 600 K; 19, 184, 132 and none at 900 K.", "Undoped, the coefficient is −8 at 300 K; −7 at 600 K; −9 at 900 K.", "The doped conductivities over the relaxation time, in 10¹⁸/(Ω m s), are 0.15, 1.3, 8.9 and none at 300 K; 0.25, 1.1, 8.1 and none at 600 K; 0.9, 1.2, 7.1 and none at 900 K."], "run_times": {"this_calculation": ["BoltzTraP2, band interpolation and Boltzmann transport (7 atoms, 12 bands, 99 irreducible k-points): 12 s on 4 vCPUs (AMD EPYC).", "BoltzTraP2, band interpolation and search for valleys (7 atoms, 12 bands, 99 irreducible k-points): 10 s on 4 vCPUs (AMD EPYC)."]}}], "notes_on_the_results": {"notes": ["The undoped crystal's own electrons and holes change the coefficient by 10 μV/K or more up to 10¹⁹ per cm³ at 600 K and up to 10¹⁹ at 900 K, and the second set's often at heavier doping and lower temperature too. Those values hang on the gap, and on giving electrons and holes the same relaxation time. r²SCAN usually makes a gap too narrow. HSE06 gives these bands a gap of 0.39 eV.", "The bands have a gap of 0.24 eV, against a gap of 0.68 eV without spin–orbit coupling.", "Within 0.3 eV of their top, the valence bands have maxima at the zone-boundary point k = (0, 0, 1) (one valley). Here k is in the reciprocal axes of the conventional cell. Valleys with a barrier of under 15 meV between them count as one.", "A null Seebeck coefficient at one doping is where the Fermi level would lie over 0.5 eV beyond the gap, which wasn't calculated.", "The values without an axis are for grains of all orientations side by side. It can conduct under 5% as well along c as it does at best, so the coefficient there is of little use, and a few carriers of the other sign can set it."]}, "run_times": {"this_property": ["Our DFT code, r²SCAN single point, 2 runs (7 atoms): 8 s (75 k-points) and 12 s (243 k-points) on 4 vCPUs (AMD EPYC).", "Our DFT code, r²SCAN single point with band energies, 2 runs (7 atoms, 100 k-points): 12 s (bands at 3 k-points) and 23 s (bands at 61 k-points) on 4 vCPUs (AMD EPYC).", "Our DFT code, r²SCAN+SOC single point with band energies, 4 runs (7 atoms, 100 k-points): from 11 s (bands at 15 k-points) to 30 s (bands at 30 k-points) on 16 vCPUs (AMD EPYC), summing to 70 s.", "BoltzTraP2, band interpolation and Boltzmann transport (7 atoms, 12 bands, 99 irreducible k-points): 9 s on 4 vCPUs (AMD EPYC).", "BoltzTraP2, band interpolation and search for valleys (7 atoms, 12 bands, 99 irreducible k-points): 7 s on 4 vCPUs (AMD EPYC).", "Together these used 23 vCPU-minutes."]}}